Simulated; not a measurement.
{"formula": "EuRuGe", "space_group": "P4/nmm", "property": "electric field gradients and quadrupole couplings", "method": {"name": "r²SCAN", "program": "dft", "known_error": "In our tests on 74 crystals, none a known magnet or with a U, 83 quadrupole couplings lay typically 10% from the measured ones, but small ones can be far off, and in four salts with nearly degenerate d orbitals Fe's Mössbauer splittings were mostly 1.6 to 3 times too large."}, "notes": ["The gradients are for atoms at rest. Vzz is the tensor's principal value of largest size. A coupling is the size of eQVzz/h, for the isotope's tabulated quadrupole moment Q (Stone, IAEA, INDC(NDS)-0833, 2021).", "Spin–orbit coupling is left out, which can move the gradients at and beside Eu. In our tests it moved some heavy elements' by next to nothing, and Bi's in Bi₂Se₃ by over half.", "We haven't compared a gradient at Eu with measurement, so the known error doesn't cover it.", "The gradients are those of the magnetic state, whose order, uneven filling of the orbitals or slight distortion can give a site a gradient or an asymmetry that the structure's symmetry forbids. Where it makes a site's atoms differ, the largest is given. An NQR line leaves out the hyperfine field of that order, which would split it.", "The remaining notes are on the crystal's structure and ground state.", "r²SCAN puts Eu's filled 4f levels too high, which narrows the gap of a compound of divalent Eu or closes it, and its volume can be 5% too small.", "r²SCAN can choose the wrong magnetic order in a metal."], "caution": "Some of these results are doubtful; see the notes after them.", "values": {"sites": {"Eu": {"Vzz_1e21_V_per_m2": -4.97, "asymmetry": 0.0, "Vzz_axis": "along c (towards a neighbouring Ge)", "isotope": "151Eu", "quadrupole_coupling_size_MHz": 108, "highest_NQR_line_MHz": 32.5}, "Ru": {"Vzz_1e21_V_per_m2": 7.18, "asymmetry": 0.0, "isotope": "101Ru", "quadrupole_coupling_size_MHz": 79.8, "highest_NQR_line_MHz": 23.9}, "Ge": {"Vzz_1e21_V_per_m2": -0.4, "asymmetry": 0.0, "isotope": "73Ge", "quadrupole_coupling_size_MHz": 1.89, "highest_NQR_line_MHz": 0.315}}}, "structure": {"origin_choice": 2, "cell": {"a": 4.34, "c": 6.837}, "sites": [["Eu", "2c", 0.25, 0.25, 0.3183], ["Ru", "2a", 0.75, 0.25, 0], ["Ge", "2c", 0.25, 0.25, 0.8213]], "relaxed_in": "r²SCAN", "starting_structure": "a calculated one from the Open Quantum Materials Database"}, "ground_state": {"method": "r²SCAN", "program": "dft", "energy_above_hull_meV_per_atom": 0, "magnetic_order": "ferromagnetic"}, "notes_on_the_results": {"notes": ["At Ru and Ge, a coarser mesh of k-points may change the gradient by up to a quarter, or by 0.04 × 10²¹ V/m² where it is small."]}, "run_times": {"this_property": ["r²SCAN single point with electric field gradients, 2 runs (6 atoms, spin-polarised): 40 s (1,440 k-points) and 76 s (3,072 k-points) on 16 vCPUs (Intel Xeon)."]}}